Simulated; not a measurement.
{"formula": "CsYMnS3", "space_group": "Cmcm", "property": "electric field gradients and quadrupole couplings", "method": {"name": "r²SCAN+rVV10", "program": "dft", "known_error": "In our tests on 74 crystals, none a known magnet or with a U, 83 quadrupole couplings lay typically 10% from the measured ones, but small ones can be far off, and in four salts with nearly degenerate d orbitals Fe's Mössbauer splittings were mostly 1.6 to 3 times too large."}, "notes": ["The gradients are for atoms at rest. Vzz is the tensor's principal value of largest size. A coupling is the size of eQVzz/h, for the isotope's tabulated quadrupole moment Q (Stone, IAEA, INDC(NDS)-0833, 2021). A site's number counts its element's sites in the structure's order.", "The gradients are those of the magnetic state, whose order, uneven filling of the orbitals or slight distortion can give a site a gradient or an asymmetry that the structure's symmetry forbids. Where it makes a site's atoms differ, the largest is given. An NQR line leaves out the hyperfine field of that order, which would split it.", "The remaining notes are on the crystal's structure and ground state.", "Without a U, the gap in r²SCAN+rVV10 of a compound with moments on an open d shell can be several times too narrow.", "r²SCAN+rVV10 can choose the wrong magnetic order, or give one to a crystal that really has none."], "structure": {"cell": {"a": 4.026, "b": 15.242, "c": 10.645}, "sites": [["Cs", "4c", 0, 0.2628, 0.25], ["Y", "4a", 0, 0, 0], ["Mn", "4c", 0, 0.5409, 0.25], ["S", "4c", 0, 0.9518, 0.25], ["S", "8f", 0, 0.3837, 0.5573]], "relaxed_in": "r²SCAN+rVV10", "starting_structure": "a calculated one, made by putting other elements into a structure from the Materials Project or the Crystallography Open Database and relaxing it with the learned potential PET-OMat"}, "values": {"sites": {"Cs": {"Vzz_1e21_V_per_m2": 6.97, "asymmetry": 0.31, "isotope": "133Cs", "quadrupole_coupling_size_MHz": 0.578, "highest_NQR_line_MHz": 0.123}, "Y": {"Vzz_1e21_V_per_m2": 3.96, "asymmetry": 0.54}, "Mn": {"Vzz_1e21_V_per_m2": -4.01, "asymmetry": 0.38, "Vzz_axis": "along c", "isotope": "55Mn", "quadrupole_coupling_size_MHz": 32.0, "highest_NQR_line_MHz": 9.34}, "S1": {"Vzz_1e21_V_per_m2": 2.47, "asymmetry": 0.09, "isotope": "33S", "quadrupole_coupling_size_MHz": 4.15, "highest_NQR_line_MHz": 2.08}, "S2": {"Vzz_1e21_V_per_m2": 2.73, "asymmetry": 0.08, "isotope": "33S", "quadrupole_coupling_size_MHz": 4.58, "highest_NQR_line_MHz": 2.29}}}, "ground_state": {"method": "r²SCAN+rVV10", "program": "dft", "energy_above_hull_meV_per_atom": 0, "magnetic_order": "antiferromagnetic"}, "notes_on_the_results": {"notes": ["By Löwdin's projections, Mn's d orbitals hold 5.40 electrons, and dxy + dx²−y² − (dxz + dyz)/2 − dz² is −0.04, with z along the axis of Vzz. These counts move charge from anions to cations, so they compare only between sites with like neighbours, and to about 0.03 electron. A positive imbalance makes Vzz more positive, but uneven p orbitals, which aren't counted, often outweigh it."]}, "run_times": {"this_property": ["r²SCAN+rVV10 single point with electric field gradients (24 atoms, 60 k-points, spin-polarised): 27 s on 16 vCPUs (AMD EPYC).", "r²SCAN+rVV10 single point (24 atoms, 60 k-points, spin-polarised): 40 s on 16 vCPUs (AMD EPYC).", "Together these used 18 vCPU-minutes."]}}